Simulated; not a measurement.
{"formula": "Ba4SnSb4", "space_group": "P4_2/nmc", "property": "refractive index and optical absorption", "method": {"name": "r²SCAN with spin–orbit coupling, by independent particles, with the shift that would give HSE06's gap without the coupling, and without excitons, local fields or phonons", "program": "dft"}, "notes": ["Optical spectrum by independent particles, in the DFT code with r²SCAN and spin–orbit coupling, on the structure that r²SCAN+rVV10 relaxed, without excitons, local fields or phonons. Each transition is smeared by 0.1 eV, which limits how well an onset is placed.", "The remaining notes are on the crystal's structure and ground state.", "With spin–orbit coupling a gap in r²SCAN+rVV10 is usually too narrow, so it needn't be nearer the real one than the gap without."], "caution": "Some of these results are doubtful; see the notes after them.", "structure": {"origin_choice": 2, "cell": {"a": 10.052, "c": 7.316}, "sites": [["Ba", "8g", 0.25, 0.0156, 0.5587], ["Sn", "2a", 0.75, 0.25, 0.75], ["Sb", "8g", 0.25, 0.5144, 0.0378]], "relaxed_in": "r²SCAN+rVV10", "starting_structure": "a calculated one from the Alexandria database"}, "values": {"refractive_index_at_589_nm": null, "onset_of_direct_absorption_at_1_per_μm_eV": null}, "ground_state": {"method": "r²SCAN+rVV10", "program": "dft", "energy_above_hull_meV_per_atom": 16, "magnetic_order": "none"}, "notes_on_the_results": {"notes": ["Those differ slightly, which adds to the error of any difference between the runs, and can by itself fail a check.", "Since the unshifted direct gap with the coupling is so narrow, none of the figures in these notes is given as a value.", "Every transition is moved up by 0.23 eV, which without the coupling would make the least direct gap 0.39 eV, as in HSE06. The coupling narrows r²SCAN's least direct gap by 0.12 eV, to 0.03 eV, which the shift makes 0.27 eV. It narrows r²SCAN's band gap by 0.12 eV, and the same change turns the 0.39 eV in HSE06 into 0.27 eV.", "Averaged over polarisations, absorption reaches 1 per μm (10⁴ cm⁻¹) at 0.80 eV, which is 0.53 eV above the band gap of 0.27 eV, and 10 per μm at 1.53 eV. At 589 nm (2.10 eV) it is 25 per μm. Direct absorption that is under 1 per μm, but can still matter in a thick piece, begins at the least direct gap of 0.27 eV.", "The polarisations' onsets lie close together: their spread, from where one reaches 1 per μm to where all do, is 0.04 eV.", "Up to 7 eV, the mean ε₂, smoothed by 0.1 eV, has peaks of 0.93 at 0.4 eV, 8.3 at 2.6 eV and 11 at 3.8 eV.", "With the ions held, the mean permittivity is 10.97 in the static limit, for a long-wave index of 3.31 and a birefringence of 0.137. At 589 nm the mean refractive index is 3.37 (3.36 across c and 3.39 along c), with a birefringence of 0.028. That photon's energy lies above the direct gap, so the index there is the real part of a complex one, and can change fast with the wavelength. The mean index doesn't rise from 656 nm to 486, where it is 3.54 and 3.18, so it has no Abbe number.", "Sunlight (AM1.5G) offers 69.0 mA/cm² above the band gap of 0.27 eV, of which a film 500 nm thick on a mirror, with no reflection at its front, absorbs 59.3. With only the radiative loss of a perfect absorber with that gap, the film's efficiency would be 3.0%.", "Without the coupling, by the same functional and shift, absorption would reach 1 per μm at 0.96 eV, which is 0.57 eV above its band gap of 0.39 eV; at 589 nm the absorption would be 27 per μm and the index 3.43; the film's efficiency would be 7.1%.", "The shift exceeds the unshifted direct gap with the coupling, so the strength of the absorption near the edge is uncertain. With the coupling the unshifted direct gap is under 0.15 eV. In this sum one k-point at so narrow a gap stands for its whole cell of the mesh, or is missed, so the absorption near the edge and the permittivity can be out several times over.", "The remaining notes are on the crystal's structure and ground state.", "In r²SCAN+rVV10, a gap as narrow as this crystal's is often half the real one, or less.", "Spin–orbit coupling takes the ground state's density of states at the Fermi level from 0.00 to 0.03 per eV per atom."], "on_the_method": {"known_error": "Our tests don't cover a spectrum that fails its checks."}}, "run_times": {"this_property": ["r²SCAN single point, 2 runs (18 atoms): 18 s (16 k-points) and 31 s (54 k-points) on 4 vCPUs (AMD EPYC).", "r²SCAN single point with band energies (18 atoms, 45 k-points, bands at 38 k-points): 17 s on 16 vCPUs (AMD EPYC).", "r²SCAN single point with band energies (18 atoms, 45 k-points, bands at 3 k-points): 26 s on 4 vCPUs (AMD EPYC).", "HSE06 single point with band energies, 3 runs (18 atoms, 36 k-points): from 35 s (bands at 3 k-points) to 69 s (bands at 5 k-points) on 32 vCPUs (AMD EPYC), summing to 2.4 min.", "r²SCAN+SOC single point with band energies (18 atoms, 24 k-points, with a search for the band edges over many further k-points): 38 s on 16 vCPUs (AMD EPYC).", "r²SCAN+SOC ground state and band symmetries (18 atoms, 4×4×4 k-mesh): 9.3 min on 16 vCPUs (AMD EPYC).", "r²SCAN+SOC single point with independent-particle optics (18 atoms, 36 k-points, 972-point k-mesh for the optics, 554 bands): 15 min on 16 vCPUs (AMD EPYC).", "r²SCAN single point with independent-particle optics (18 atoms, 36 k-points, 972-point k-mesh for the optics, 163 empty bands): 7.0 min on 16 vCPUs (AMD EPYC).", "r²SCAN single point with independent-particle optics (18 atoms, 54 k-points, 277 bands, k·p interpolation between the k-points): 3.5 min on 4 vCPUs (AMD EPYC).", "Together these used 10 vCPU-hours."]}}